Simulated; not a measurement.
{"material": "amorphous SiO₂/largely crystalline HfO₂ with an oxide layer of 50% La and 50% U", "family": "dipole layers between amorphous silica and largely crystalline hafnia", "design": {"dopant": "U", "codopant": "La", "share": 50}, "added_cations_1e14_per_cm2": {"La": 3.63, "U": 3.63}, "method": "Learned potentials made this structure. NEP89 quenched the two films, and PET-MAD relaxed them, and then, with every mass set to 25 u, melted the middle of the stack at 5000 K, held it at 3200 K for 4.5 ps, cooled it to 1400 K in 9 ps and then to 100 K, and relaxed it. r²SCAN at 500 eV (PAW, Γ point, dipole correction) then relaxed it for up to 12 steps, towards 0.12 eV/Å. Atoms tagged 0 stayed where the potentials put them, and those tagged 2 moved as one body. The undoped stacks' and crystalline oxides' values were calculated beforehand in the DFT code, with the same PAW files. A threshold shift is the vacuum step of a blank, which is the same stack with a layer of HfO₂, less this stack's.", "check_against_measurements": "This method missed its check: for six elements, differences between mean shifts were 0.32 V off, where 0.25 was allowed and predicting no change gives 0.44. That supports a large change's direction, and not its size. The other quantities are unchecked. No measured shift was compared for U.", "limits": "There is no silicon channel, gate metal or fixed charge, and the layer was put at the interface by hand. The potentials have no explicit long-range electrostatics. PET-MAD's energies favour large dipoles more than r²SCAN's do, so it probably exaggerates differences between layers. The slab's free faces can set its gap. The melt's height is fixed by an assumed volume for each oxide, which the added thickness mostly repeats.", "note": "This is one small glass. Its step scatters from glass to glass by 0.6 to 1.2 V, depending on the layer, so only the mean of many is a prediction. A state's shares are as the DFT code divides it among the atoms, and another division would give other shares.", "zero_of_the_shifts": "The blank only adds HfO₂ to HfO₂, which should shift nothing, yet its vacuum step lies 0.26 ± 0.05 V from that of the stack with no layer, for an unknown cause. So the zero of these shifts is unsure by about that much, and those from the blank were mostly more negative than the measured ones.", "threshold_shift_of_all_cells_V": {"mean": -0.339, "standard_error": 0.064, "cells": 125, "mean_from_the_stack_with_no_layer": -0.081}, "r2SCAN": {"vacuum_step_hafnia_less_silica_eV": -1.157, "slab_gap_eV": 1.428, "highest_filled_state_shares": {"Si": 0.0, "O": 0.94, "Hf": 0.05, "U": 0.0, "La": 0.0}, "lowest_empty_state_shares": {"Si": 0.0, "O": 0.09, "Hf": 0.0, "U": 0.9, "La": 0.0}, "threshold_shift_V": -0.709, "largest_force_left_eV_per_angstrom": 0.201, "dopants": {"La": {"effective_coordination_number": 5.44, "oxygen_bond_angstrom": 2.412, "share_of_its_oxygens_on_Si": 0.52, "share_of_its_oxygens_on_Hf": 0.57}, "U": {"effective_coordination_number": 4.93, "oxygen_bond_angstrom": 2.041, "share_of_its_oxygens_on_Si": 0.33, "share_of_its_oxygens_on_Hf": 0.58}}, "Si_O_Si_bridges": 40, "oxygens_on_one_Si": 16, "O_O_bonds": 0}, "structure_from_the_learned_potentials": {"cell_angstrom": [10.5, 10.5, 30.0], "elements": "Si O O O O Si O Si O O O O O O O O Si O O O O Si Si O Si Si Si Si O O O O O O O O O Si O O O Si Si O O O Si O Si Si Si Si O O Si O O O O O O O Si Si O O Si Si O Si O O O O O O O Hf O O O O O O Hf Hf Hf Hf Hf Hf Hf O O Hf Hf Hf Hf Hf Hf Hf Hf Hf Hf O O O O O Hf O O O Hf O O Hf O O O O O O O O O O O O O Hf O O Hf O O O O O Hf O O O O O O O O O O O U O O O O O U La U U O O La O La O O O O La", "tags": "00000110011001011111111110001000100000011011111001110100100101001111111022111212111212111222212111111221221221112122111222122212221122221112211211111111111111111111111111", "positions_angstrom": [[9.438, 1.567, 7.365], [3.667, 6.087, 7.525], [10.252, 8.343, 5.745], [7.912, 2.169, 7.518], [0.241, 3.894, 8.646], [3.678, 6.774, 13.787], [2.486, 6.237, 14.827], [0.986, 3.529, 7.273], [6.335, 0.138, 7.28], [2.886, 10.221, 16.397], [6.354, 9.949, 13.88], [3.45, 8.221, 9.048], [4.907, 9.695, 5.388], [3.818, 2.101, 10.612], [9.073, 8.654, 8.244], [1.266, 2.121, 10.757], [1.858, 5.511, 11.833], [6.362, 2.19, 14.028], [0.993, 5.775, 10.494], [7.315, 7.623, 14.061], [4.051, 8.255, 14.213], [6.314, 6.952, 10.755], [5.6, 0.87, 13.471], [2.946, 6.624, 12.321], [10.261, 5.029, 9.712], [6.342, 1.71, 7.635], [2.511, 9.424, 8.458], [1.383, 8.343, 5.948], [2.607, 2.212, 13.088], [2.467, 2.821, 7.395], [5.47, 8.047, 7.328], [5.261, 2.635, 6.819], [4.929, 5.795, 14.167], [9.355, 0.16, 6.585], [1.267, 4.969, 6.599], [10.402, 2.577, 6.509], [9.43, 6.233, 8.985], [3.481, 10.419, 5.8], [10.253, 1.352, 8.759], [1.759, 10.296, 9.571], [5.247, 6.507, 9.618], [2.72, 5.62, 6.278], [1.846, 9.301, 17.235], [9.272, 4.328, 10.773], [5.945, 1.664, 9.21], [5.826, 8.034, 11.879], [2.594, 2.617, 11.531], [7.583, 8.795, 6.0], [6.082, 9.27, 6.464], [5.413, 1.95, 10.694], [6.873, 8.708, 12.936], [9.0, 7.678, 9.486], [2.229, 6.995, 5.514], [8.135, 9.329, 12.164], [9.071, 9.065, 6.656], [2.196, 9.582, 5.229], [1.947, 9.658, 18.835], [1.453, 8.596, 7.554], [3.56, 4.339, 5.612], [7.462, 7.683, 9.921], [3.37, 10.364, 7.44], [10.173, 0.147, 11.166], [4.518, 7.212, 8.337], [3.714, 2.834, 6.298], [10.462, 8.82, 13.207], [6.352, 4.301, 16.507], [9.74, 9.25, 11.857], [1.095, 5.348, 14.686], [2.733, 4.215, 11.503], [0.594, 0.843, 10.047], [6.239, 3.219, 11.228], [3.457, 1.497, 5.369], [0.286, 9.773, 22.744], [3.79, 1.999, 22.952], [9.183, 5.592, 20.205], [1.519, 3.994, 15.455], [4.064, 1.062, 19.596], [7.289, 0.527, 24.333], [8.079, 6.898, 16.442], [7.285, 9.773, 22.746], [0.36, 9.635, 16.616], [7.159, 8.727, 18.938], [2.033, 5.891, 20.889], [5.537, 6.934, 24.764], [7.323, 4.817, 20.654], [3.788, 0.525, 24.331], [8.872, 2.042, 19.644], [7.451, 9.758, 20.687], [1.765, 7.249, 19.269], [2.037, 8.364, 23.228], [9.038, 3.117, 23.248], [9.036, 4.491, 24.717], [2.038, 1.677, 24.768], [10.27, 1.193, 16.831], [5.538, 8.364, 23.228], [0.178, 9.734, 20.404], [2.176, 2.099, 19.43], [5.586, 2.333, 19.122], [6.632, 6.064, 15.313], [3.832, 4.841, 20.656], [3.545, 9.843, 20.515], [7.286, 5.783, 24.343], [3.787, 5.784, 24.342], [7.042, 5.99, 18.855], [9.036, 6.933, 24.763], [5.536, 9.738, 24.695], [9.013, 8.585, 21.165], [2.035, 4.491, 24.717], [5.538, 3.116, 23.249], [5.282, 6.938, 16.747], [5.5, 8.907, 21.062], [8.465, 1.033, 15.688], [0.287, 5.783, 24.341], [0.012, 8.039, 19.216], [3.785, 4.524, 22.763], [0.288, 0.527, 24.331], [9.936, 0.512, 18.67], [5.506, 3.387, 21.013], [2.198, 7.7, 17.232], [0.286, 4.525, 22.762], [5.537, 4.492, 24.717], [7.288, 4.526, 22.762], [2.046, 8.517, 21.047], [0.288, 2.002, 22.953], [9.04, 9.736, 24.696], [2.036, 6.933, 24.762], [0.267, 2.958, 19.502], [3.787, 7.247, 22.946], [0.286, 7.247, 22.945], [9.038, 8.362, 23.228], [9.13, 0.556, 20.97], [8.923, 3.338, 21.21], [2.039, 3.116, 23.248], [9.038, 1.676, 24.77], [7.287, 7.246, 22.945], [7.289, 2.001, 22.954], [2.239, 3.37, 21.066], [7.358, 3.467, 19.136], [0.402, 4.641, 20.632], [5.54, 1.676, 24.771], [2.038, 9.738, 24.697], [3.942, 2.982, 15.857], [3.789, 3.567, 18.92], [3.782, 9.772, 22.743], [0.826, 1.213, 14.955], [6.942, 1.008, 19.799], [1.798, 0.64, 20.756], [4.363, 8.849, 18.807], [7.807, 4.546, 14.467], [6.955, 5.718, 11.645], [5.681, 7.381, 18.995], [1.629, 1.912, 17.396], [5.605, 0.8, 11.852], [10.45, 6.105, 15.506], [8.78, 2.536, 12.788], [9.944, 8.13, 10.695], [2.541, 1.945, 15.218], [4.882, 9.334, 15.915], [7.33, 2.667, 15.914], [7.855, 3.996, 12.298], [4.289, 0.675, 14.389], [0.808, 5.243, 13.083], [9.566, 8.241, 15.164], [0.994, 5.452, 18.628], [9.299, 5.502, 17.757], [5.579, 5.982, 20.874], [3.816, 6.215, 19.014], [9.117, 2.891, 17.274], [6.089, 1.672, 17.222], [3.436, 5.206, 16.879]]}, "structure_after_r2SCAN": {"cell_angstrom": [10.5, 10.5, 30.0], "elements": "Si O O O O Si O Si O O O O O O O O Si O O O O Si Si O Si Si Si Si O O O O O O O O O Si O O O Si Si O O O Si O Si Si Si Si O O Si O O O O O O O Si Si O O Si Si O Si O O O O O O O Hf O O O O O O Hf Hf Hf Hf Hf Hf Hf O O Hf Hf Hf Hf Hf Hf Hf Hf Hf Hf O O O O O Hf O O O Hf O O Hf O O O O O O O O O O O O O Hf O O Hf O O O O O Hf O O O O O O O O O O O U O O O O O U La U U O O La O La O O O O La", "tags": "00000110011001011111111110001000100000011011111001110100100101001111111022111212111212111222212111111221221221112122111222122212221122221112211211111111111111111111111111", "positions_angstrom": [[9.438, 1.567, 7.365], [3.667, 6.087, 7.525], [10.252, 8.343, 5.745], [7.912, 2.169, 7.518], [0.241, 3.894, 8.646], [3.582, 6.85, 13.793], [2.335, 6.442, 14.814], [0.986, 3.529, 7.273], [6.335, 0.138, 7.28], [2.744, 10.354, 16.277], [6.315, 9.992, 13.842], [3.45, 8.221, 9.048], [4.907, 9.695, 5.388], [3.806, 2.151, 10.524], [9.073, 8.654, 8.244], [1.249, 2.159, 10.709], [1.871, 5.55, 11.776], [6.224, 2.243, 13.906], [1.004, 5.809, 10.444], [7.27, 7.645, 14.0], [4.074, 8.307, 14.164], [6.289, 6.988, 10.739], [5.516, 0.87, 13.388], [2.937, 6.667, 12.296], [10.273, 5.043, 9.696], [6.342, 1.71, 7.635], [2.511, 9.424, 8.458], [1.383, 8.343, 5.948], [2.609, 2.279, 12.991], [2.467, 2.821, 7.395], [5.47, 8.047, 7.328], [5.261, 2.635, 6.819], [4.744, 5.793, 14.259], [9.355, 0.16, 6.585], [1.267, 4.969, 6.599], [10.402, 2.577, 6.509], [9.43, 6.233, 8.985], [3.481, 10.419, 5.8], [10.253, 1.352, 8.759], [1.766, 10.3, 9.576], [5.241, 6.499, 9.614], [2.72, 5.62, 6.278], [1.631, 9.544, 17.162], [9.282, 4.378, 10.8], [5.964, 1.654, 9.199], [5.804, 8.095, 11.832], [2.586, 2.676, 11.436], [7.583, 8.795, 6.0], [6.082, 9.27, 6.464], [5.387, 1.956, 10.647], [6.848, 8.76, 12.899], [8.996, 7.677, 9.48], [2.229, 6.995, 5.514], [8.121, 9.376, 12.142], [9.071, 9.065, 6.656], [2.196, 9.582, 5.229], [1.67, 10.241, 18.657], [1.453, 8.596, 7.554], [3.56, 4.339, 5.612], [7.458, 7.676, 9.911], [3.37, 10.364, 7.44], [10.173, 0.167, 11.16], [4.518, 7.212, 8.337], [3.714, 2.834, 6.298], [10.454, 8.835, 13.185], [6.093, 4.43, 16.46], [9.728, 9.272, 11.844], [1.077, 5.392, 14.614], [2.757, 4.27, 11.411], [0.6, 0.848, 10.037], [6.231, 3.224, 11.187], [3.457, 1.497, 5.369], [0.138, 9.732, 22.64], [3.643, 1.958, 22.849], [9.072, 5.57, 20.15], [1.678, 4.057, 15.291], [3.967, 0.966, 19.49], [7.141, 0.486, 24.229], [8.01, 6.935, 16.383], [7.137, 9.731, 22.642], [0.187, 9.821, 16.437], [6.75, 8.809, 18.779], [1.955, 5.862, 20.807], [5.389, 6.892, 24.66], [7.212, 4.801, 20.554], [3.641, 0.484, 24.228], [8.69, 2.01, 19.588], [7.303, 9.725, 20.579], [1.755, 7.236, 19.16], [1.89, 8.323, 23.125], [8.89, 3.076, 23.145], [8.888, 4.45, 24.614], [1.891, 1.636, 24.664], [10.055, 1.346, 16.645], [5.39, 8.322, 23.125], [0.073, 9.743, 20.348], [1.997, 1.929, 19.24], [5.429, 2.295, 19.055], [6.54, 6.179, 15.301], [3.645, 4.705, 20.531], [3.381, 9.874, 20.555], [7.139, 5.742, 24.239], [3.639, 5.743, 24.239], [6.946, 6.087, 18.842], [8.889, 6.891, 24.66], [5.388, 9.697, 24.592], [8.856, 8.551, 21.014], [1.888, 4.45, 24.614], [5.391, 3.074, 23.146], [5.218, 7.082, 16.725], [5.384, 8.854, 20.982], [8.23, 1.159, 15.541], [0.139, 5.742, 24.238], [0.044, 8.161, 19.075], [3.638, 4.482, 22.66], [0.14, 0.486, 24.228], [9.59, 0.612, 18.419], [5.357, 3.342, 20.897], [1.99, 7.967, 17.193], [0.139, 4.484, 22.658], [5.389, 4.45, 24.613], [7.14, 4.484, 22.659], [1.856, 8.533, 20.922], [0.14, 1.961, 22.849], [8.892, 9.695, 24.593], [1.888, 6.892, 24.658], [0.109, 2.913, 19.37], [3.64, 7.206, 22.843], [0.139, 7.205, 22.841], [8.89, 8.321, 23.125], [9.006, 0.53, 20.873], [8.768, 3.33, 21.116], [1.892, 3.074, 23.145], [8.891, 1.634, 24.667], [7.139, 7.205, 22.842], [7.142, 1.96, 22.85], [2.084, 3.296, 20.926], [7.221, 3.469, 19.013], [0.312, 4.604, 20.518], [5.393, 1.635, 24.667], [1.891, 9.697, 24.593], [3.907, 2.792, 15.82], [3.617, 3.415, 18.78], [3.635, 9.731, 22.64], [0.639, 1.363, 14.758], [6.788, 1.003, 19.769], [1.691, 0.639, 20.82], [3.764, 8.548, 19.017], [7.63, 4.555, 14.449], [6.902, 5.753, 11.651], [5.43, 7.324, 19.026], [1.412, 2.022, 17.19], [5.55, 0.787, 11.774], [10.33, 5.978, 15.416], [8.713, 2.595, 12.764], [9.921, 8.133, 10.702], [2.421, 1.911, 15.075], [4.773, 9.43, 15.902], [7.121, 2.778, 15.804], [7.805, 4.037, 12.251], [4.185, 0.655, 14.255], [0.818, 5.258, 13.011], [9.589, 8.189, 15.13], [0.852, 5.484, 18.588], [9.197, 5.505, 17.714], [5.385, 5.945, 20.768], [3.709, 6.005, 18.821], [8.945, 3.12, 16.931], [6.005, 1.687, 17.129], [3.559, 5.029, 16.642]]}, "run_times": ["melt and quench of 2 cells with the learned potential PET-MAD, 64 runs (170 atoms): 2,102 to 7,234 s each on 4 vCPUs (AMD EPYC, Intel Xeon).", "r²SCAN relaxation, 128 runs (170 atoms): 391 to 4,549 s each on 16 vCPUs (AMD EPYC, Intel Xeon).", "HSE06 single point, 4 runs (170 atoms): 601 to 2,364 s each on 16 vCPUs (AMD EPYC, Intel Xeon)."]}